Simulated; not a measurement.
{"formula": "C24H28EuLiN8S4", "space_group": "C2", "property": "Bader charges", "method": {"name": "r²SCAN+rVV10, with Bader's analysis of the density", "program": "our DFT code", "known_error": "In our tests on over 100 crystals, our DFT code's and VASP's mean charges of an element differed by 0.01 e in the median, and by about 0.3 e at most, in perchlorates, where our DFT code's match a calculation with all the electrons."}, "notes": ["Sites are numbered by element in the order of the structure's list, and are given only where an element's atoms differ by 0.05 e or more.", "A Bader charge is not an oxidation state: in a salt it's usually smaller, and in an alloy it also counts how the atoms share the space.", "Our own script averages the atoms' charges, and gives any maximum of the density on a bond between two like atoms of a non-metal or metalloid to those atoms.", "The remaining notes are on the crystal's structure and ground state.", "r²SCAN puts Eu's filled 4f levels too high, which narrows the gap of a compound of divalent Eu or closes it, and its volume can be 5% too small. It also binds trivalent Eu too weakly, by about 0.6 eV for each Eu atom beyond its usual error, in our test against measurement.", "Beside the open 4f shell of trivalent Ce, Eu or Yb, the gap in r²SCAN+rVV10 usually opens at the 4f levels, and was 4 to 8 times too narrow in our tests on five oxides.", "r²SCAN+rVV10 can choose the wrong magnetic order, or give one to a crystal that really has none."], "caution": "The crystal's structure or ground state is in some doubt; see the notes after the results.", "structure": {"cell": {"a": 14.728, "b": 12.798, "c": 10.484, "beta": 133.79}, "sites": [["Li", "2a", 0, 0, 0], ["Eu", "2b", 0, 0.746, 0.5], ["C", "4c", 0.0278, 0.198, 0.1812], ["C", "4c", 0.0644, 0.3018, 0.2293], ["C", "4c", 0.0859, 0.8381, 0.8574], ["C", "4c", 0.0966, 0.5509, 0.8868], ["C", "4c", 0.1016, 0.167, 0.9059], ["C", "4c", 0.1093, 0.6634, 0.9324], ["C", "4c", 0.15, 0.7988, 0.1228], ["C", "4c", 0.1536, 0.6935, 0.0944], ["C", "4c", 0.1842, 0.3302, 0.3069], ["C", "4c", 0.1906, 0.8325, 0.2916], ["C", "4c", 0.2262, 0.1557, 0.3049], ["C", "4c", 0.2258, 0.441, 0.3451], ["N", "4c", 0.0776, 0.7359, 0.8151], ["N", "4c", 0.1063, 0.1248, 0.2115], ["N", "4c", 0.1106, 0.8716, 0.0013], ["N", "4c", 0.234, 0.7564, 0.651], ["H", "4c", 0.0008, 0.3592, 0.7974], ["H", "4c", 0.0248, 0.5397, 0.7441], ["H", "4c", 0.0736, 0.5062, 0.9501], ["H", "4c", 0.1048, 0.1591, 0.8052], ["H", "4c", 0.1302, 0.092, 0.9729], ["H", "4c", 0.1515, 0.9079, 0.2807], ["H", "4c", 0.1581, 0.4916, 0.327], ["H", "4c", 0.1668, 0.7737, 0.3396], ["H", "4c", 0.1695, 0.227, 0.9989], ["H", "4c", 0.182, 0.9499, 0.5208], ["H", "4c", 0.183, 0.6359, 0.1924], ["H", "4c", 0.1854, 0.5204, 0.9356], ["H", "4c", 0.2072, 0.3423, 0.6088], ["H", "4c", 0.2382, 0.4651, 0.2579], ["S", "4c", 0.0613, 0.9262, 0.7121], ["S", "4c", 0.1601, 0.5665, 0.6263]], "relaxed_in": "r²SCAN+rVV10", "starting_structure": "a measured one from the Crystallography Open Database"}, "values": {"mean_charges_e": {"Li": 0.92, "Eu": 1.9, "C": 0.31, "N": -1.33, "H": 0.05, "S": -0.24}, "charges_of_unlike_sites_e": {"C1": 0.55, "C2": -0.02, "C3": 0.84, "C4": -0.04, "C5": -0.03, "C6": 0.55, "C7": 0.54, "C8": -0.02, "C9": 0.54, "C10": -0.02, "C11": 0.84, "C12": -0.05, "H1": 0.06, "H2": 0.06, "H3": 0.01, "H4": 0.06, "H5": 0.05, "H6": 0.04, "H7": 0.03, "H8": 0.04, "H9": 0.04, "H10": 0.08, "H11": 0.06, "H12": 0.08, "H13": 0.06, "H14": 0.05}, "mean_basin_volumes_Å3": {"Li": 3.9, "Eu": 17.2, "C": 9.1, "N": 14.9, "H": 6.4, "S": 29.6}}, "ground_state": {"method": "r²SCAN+rVV10", "program": "our DFT code", "energy_above_hull_meV_per_atom": 172, "magnetic_order": "ferromagnetic", "kind_of_order_is_decided_in_this_method": false}, "notes_on_the_results": {"notes": ["The basins leave out 8% of the cell, where the density is under 0.001 electrons per bohr³.", "The remaining notes are on the crystal's structure and ground state.", "Its volume ends 12% smaller than in the measured structure from which it began, which is beyond the usual error.", "The crystal's relaxation began in space group I-4 with 66 atoms in the primitive cell, and didn't keep that symmetry.", "The crystal's strongest bonds, judged by their lengths, formed separate groups or atoms before its relaxation, and now form a three-dimensional network.", "Its Eu has a moment of about 6 μB, which marks it as trivalent, or nearly so. The real trivalent ion has no moment in its ground state, since its orbital moment, which is left out here, cancels its spin. r²SCAN+rVV10 also puts its one empty majority-spin 4f level at or just above the Fermi level, which closes any real gap or makes it far too narrow.", "The magnetic order is undecided, since the lowest states are too close to rank with confidence. The spins lie 9.8 Å or more apart and hardly couple, so they would be paramagnetic at all but the lowest temperatures."]}, "run_times": {"this_property": ["Our DFT code, r²SCAN+rVV10 single point with Bader charges (66 atoms, 60 k-points, spin-polarised): 4.6 min on 16 vCPUs (Intel Xeon)."]}}